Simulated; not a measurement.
{"formula": "Sr(BF4)2", "space_group": "C2/m", "property": "Bader charges", "method": {"name": "r²SCAN, with Bader's analysis of the density", "program": "our DFT code", "known_error": "In our tests on over 100 crystals, our DFT code's and VASP's mean charges of an element differed by 0.01 e in the median, and by about 0.3 e at most, in perchlorates, where our DFT code's match a calculation with all the electrons."}, "notes": ["A Bader charge is not an oxidation state: in a salt it's usually smaller, and in an alloy it also counts how the atoms share the space.", "Our own script averages the atoms' charges, and gives any maximum of the density on a bond between two like atoms of a non-metal or metalloid to those atoms.", "The remaining notes are on the crystal's structure and ground state.", "The gap of a halide in r²SCAN is typically 25 to 35% too narrow, by our tests."], "structure": {"cell": {"a": 9.487, "b": 4.939, "c": 6.065, "beta": 113.68}, "sites": [["Sr", "2a", 0, 0, 0], ["B", "4i", 0.2058, 0, 0.6929], ["F", "4i", 0.1613, 0, 0.4442], ["F", "4i", 0.3679, 0, 0.8102], ["F", "8j", 0.148, 0.2278, 0.7658]], "relaxed_in": "r²SCAN", "starting_structure": "a calculated one from the Alexandria database"}, "values": {"mean_charges_e": {"Sr": 1.8, "B": 2.52, "F": -0.85}, "mean_basin_volumes_Å3": {"Sr": 16.9, "B": 1.0, "F": 13.7}}, "ground_state": {"method": "r²SCAN", "program": "our DFT code", "energy_above_hull_meV_per_atom": 28, "magnetic_order": "none"}, "notes_on_the_results": {"notes": ["The remaining notes are on the crystal's structure and ground state.", "The crystal lies 28 meV per atom above another structure of this formula, in space group Pbca."]}, "run_times": {"this_property": ["Our DFT code, r²SCAN single point with Bader charges (11 atoms, 300 k-points): 15 s on 4 vCPUs (AMD EPYC)."]}}